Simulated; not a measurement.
{"series": "Water molecules in amorphous In–Ga–Zn oxides with Ga:Zn = 2:1", "what_changes": "In's share of the cations, and the rate of cooling where the members' names differ in it", "about": "These values are gathered from the members' own records, and the series may have further members that aren't given here. A pair of members is compared in the methods that have both. The methods disagree on it if two put it in opposite orders, each by more than any stated margin, and it's otherwise too close to tell if one is within that margin. Signs are counted likewise. A percentage is null where the mean size is within the margin. Agreement between methods doesn't show that they're right.", "quantities": [{"quantity": "the mean over sites of the formation energy at charge 0, as two hydroxyls, in eV", "methods_and_checks": ["Plane-wave PAW DFT in our DFT code, in periodic amorphous cells of about 72 metal atoms that a learned potential quenched and r²SCAN relaxed. r²SCAN found the structures, and the hybrids are single points there. DD-PBE0 has 1/ε∞ of exact exchange, and HISS is a double range-separated hybrid. Each site is an O that was chosen beside its cell's widest void. \"HSE06, relaxed\" is no single point, but has each structure converged again in HSE06. At each charge DFT relaxed starting structures about the site. Where a first round of those gave a form of the wanted sort, with an even number of electrons, a learned potential proposed more. The lowest form of that sort was taken, which needn't be the lowest in the cell. Where hops were searched, it then settled, step by step, into any lower minimum that it reaches with its charge kept, either over less than 0.2 eV or, if that minimum is no hop away, by a way no higher than its lowest hop. The film wasn't annealed about it. Only the neutral molecule was searched, whole or split into two hydroxyls. For those, each H in turn was also tried on every O within 6 Å of the chosen one, so they needn't be neighbours. The first starts lay within about 3.5 Å of the chosen O, and were followed wherever they relaxed to. No dispersion correction was added, which would lower a molecule's energy in the film. Its turning and rattling are treated as harmonic vibrations, which is crude in a wide void. A formation energy counts from the free molecule at rest. A site that has no such form, as one that traps nothing, has no value. Two sites that lead to one form count once. The methods share their sites, so they can agree on a difference that is only the sites' scatter. At 30 sites of ten such defects in three compositions, r²SCAN's search was repeated with up to twice the starts and other random shakes. Of their 55 forms, 51 kept their energy within 0.05 eV. The other four differed by 0.3 to 0.5 eV (20 to 35% of r²SCAN's mean gap), two each way, so a search can miss a lower form. In cells four times as large, relaxed again in r²SCAN at the lower cutoff and with no new search, 55 formation energies moved by 0.13 eV, and 39 levels by 0.12 (root mean squares; both about 9% of that gap). Those of charged added O, of two holes and of two trapped electrons moved by up to 0.5. At the same structures, 16 r²SCAN levels differed in VASP by 0.04 eV, and 47 formation energies by 0.08 (root mean squares; 3 and 6% of that gap). No energy or level of this defect in an amorphous film was compared with a measurement, so those and their trends with composition are unchecked. In crystals, the enthalpies of making Zn(OH)₂, GaOOH and In(OH)₃ from their metals' oxides and water vapour were compared with measured ones, at 298 K and with r²SCAN's harmonic modes. HSE06's were 20% off (0.14 eV for each H₂O; a root mean square), within our bar of 0.2 eV, DD-PBE0's 19%, HISS's 18% and r²SCAN's 6%. HSE06's changes between metals were off by 97% of the measured changes (0.2 eV), which misses our bar of 50%, mostly as it binds GaOOH's water too weakly. The other hybrids' were about as far off, and r²SCAN's by 25%."], "members": [{"member": "In:Ga:Zn = 0:2:1, cooled at 10 K/ps", "note": "Over 8 of 8 sites, with a standard error of about 0.13.", "r²SCAN": -1.03, "HSE06": -0.72, "DD-PBE0": -0.76, "HISS": -0.8, "HSE06, relaxed": -0.72}, {"member": "In:Ga:Zn = 1:2:1, cooled at 10 K/ps", "note": "Over 8 of 8 sites, with a standard error of about 0.12.", "r²SCAN": -1.33, "HSE06": -0.98, "DD-PBE0": -1.01, "HISS": -1.05, "HSE06, relaxed": -0.99}, {"member": "In:Ga:Zn = 3:2:1, cooled at 10 K/ps", "note": "Over 7 of 8 sites, with a standard error of about 0.16.", "r²SCAN": -1.16, "HSE06": -0.83, "DD-PBE0": -0.87, "HISS": -0.98, "HSE06, relaxed": -0.83}], "agreement": {"margin": 0.23, "all methods": {"on_each_member's_sign": {"agree": 3, "disagree": 0}, "on_each_pair's_order": {"agree": 1, "disagree": 0, "too_close_to_tell": 2}}, "HSE06 against r²SCAN": {"on_each_member's_sign": {"agree": 3, "disagree": 0}, "on_each_pair's_order": {"agree": 1, "disagree": 0, "too_close_to_tell": 2}, "mean_difference": 0.33, "mean_absolute_difference_as_percent_of_the_mean_size": 28.1, "mean_absolute_difference_in_changes_between_members_as_percent_of_their_mean_size": null}, "DD-PBE0 against r²SCAN": {"on_each_member's_sign": {"agree": 3, "disagree": 0}, "on_each_pair's_order": {"agree": 1, "disagree": 0, "too_close_to_tell": 2}, "mean_difference": 0.293, "mean_absolute_difference_as_percent_of_the_mean_size": 25.0, "mean_absolute_difference_in_changes_between_members_as_percent_of_their_mean_size": null}, "HISS against r²SCAN": {"on_each_member's_sign": {"agree": 3, "disagree": 0}, "on_each_pair's_order": {"agree": 1, "disagree": 0, "too_close_to_tell": 2}, "mean_difference": 0.23, "mean_absolute_difference_as_percent_of_the_mean_size": 19.6, "mean_absolute_difference_in_changes_between_members_as_percent_of_their_mean_size": null}, "HSE06, relaxed against r²SCAN": {"on_each_member's_sign": {"agree": 3, "disagree": 0}, "on_each_pair's_order": {"agree": 1, "disagree": 0, "too_close_to_tell": 2}, "mean_difference": 0.327, "mean_absolute_difference_as_percent_of_the_mean_size": 27.8, "mean_absolute_difference_in_changes_between_members_as_percent_of_their_mean_size": null}}}, {"quantity": "the mean over sites of the formation energy at charge 0, as a whole molecule, in eV", "methods_and_checks": ["Plane-wave PAW DFT in our DFT code, in periodic amorphous cells of about 72 metal atoms that a learned potential quenched and r²SCAN relaxed. r²SCAN found the structures, and the hybrids are single points there. DD-PBE0 has 1/ε∞ of exact exchange, and HISS is a double range-separated hybrid. Each site is an O that was chosen beside its cell's widest void. \"HSE06, relaxed\" is no single point, but has each structure converged again in HSE06. At each charge DFT relaxed starting structures about the site. Where a first round of those gave a form of the wanted sort, with an even number of electrons, a learned potential proposed more. The lowest form of that sort was taken, which needn't be the lowest in the cell. Where hops were searched, it then settled, step by step, into any lower minimum that it reaches with its charge kept, either over less than 0.2 eV or, if that minimum is no hop away, by a way no higher than its lowest hop. The film wasn't annealed about it. Only the neutral molecule was searched, whole or split into two hydroxyls. For those, each H in turn was also tried on every O within 6 Å of the chosen one, so they needn't be neighbours. The first starts lay within about 3.5 Å of the chosen O, and were followed wherever they relaxed to. No dispersion correction was added, which would lower a molecule's energy in the film. Its turning and rattling are treated as harmonic vibrations, which is crude in a wide void. A formation energy counts from the free molecule at rest. A site that has no such form, as one that traps nothing, has no value. Two sites that lead to one form count once. The methods share their sites, so they can agree on a difference that is only the sites' scatter. At 30 sites of ten such defects in three compositions, r²SCAN's search was repeated with up to twice the starts and other random shakes. Of their 55 forms, 51 kept their energy within 0.05 eV. The other four differed by 0.3 to 0.5 eV (20 to 35% of r²SCAN's mean gap), two each way, so a search can miss a lower form. In cells four times as large, relaxed again in r²SCAN at the lower cutoff and with no new search, 55 formation energies moved by 0.13 eV, and 39 levels by 0.12 (root mean squares; both about 9% of that gap). Those of charged added O, of two holes and of two trapped electrons moved by up to 0.5. At the same structures, 16 r²SCAN levels differed in VASP by 0.04 eV, and 47 formation energies by 0.08 (root mean squares; 3 and 6% of that gap). No energy or level of this defect in an amorphous film was compared with a measurement, so those and their trends with composition are unchecked. In crystals, the enthalpies of making Zn(OH)₂, GaOOH and In(OH)₃ from their metals' oxides and water vapour were compared with measured ones, at 298 K and with r²SCAN's harmonic modes. HSE06's were 20% off (0.14 eV for each H₂O; a root mean square), within our bar of 0.2 eV, DD-PBE0's 19%, HISS's 18% and r²SCAN's 6%. HSE06's changes between metals were off by 97% of the measured changes (0.2 eV), which misses our bar of 50%, mostly as it binds GaOOH's water too weakly. The other hybrids' were about as far off, and r²SCAN's by 25%."], "members": [{"member": "In:Ga:Zn = 0:2:1, cooled at 10 K/ps", "note": "Over 8 of 8 sites, with a standard error of about 0.05.", "r²SCAN": -0.82, "HSE06": -0.49, "DD-PBE0": -0.51, "HISS": -0.52, "HSE06, relaxed": -0.49}, {"member": "In:Ga:Zn = 1:2:1, cooled at 10 K/ps", "note": "Over 8 of 8 sites, with a standard error of about 0.08.", "r²SCAN": -0.77, "HSE06": -0.43, "DD-PBE0": -0.46, "HISS": -0.52, "HSE06, relaxed": -0.43}, {"member": "In:Ga:Zn = 3:2:1, cooled at 10 K/ps", "note": "Over 8 of 8 sites, with a standard error of about 0.09.", "r²SCAN": -0.57, "HSE06": -0.26, "DD-PBE0": -0.29, "HISS": -0.36, "HSE06, relaxed": -0.26}], "agreement": {"margin": 0.12, "all methods": {"on_each_member's_sign": {"agree": 3, "disagree": 0}, "on_each_pair's_order": {"agree": 2, "disagree": 0, "too_close_to_tell": 1}}, "HSE06 against r²SCAN": {"on_each_member's_sign": {"agree": 3, "disagree": 0}, "on_each_pair's_order": {"agree": 2, "disagree": 0, "too_close_to_tell": 1}, "mean_difference": 0.327, "mean_absolute_difference_as_percent_of_the_mean_size": 45.4, "mean_absolute_difference_in_changes_between_members_as_percent_of_their_mean_size": 12.0}, "DD-PBE0 against r²SCAN": {"on_each_member's_sign": {"agree": 3, "disagree": 0}, "on_each_pair's_order": {"agree": 2, "disagree": 0, "too_close_to_tell": 1}, "mean_difference": 0.3, "mean_absolute_difference_as_percent_of_the_mean_size": 41.7, "mean_absolute_difference_in_changes_between_members_as_percent_of_their_mean_size": 12.0}, "HISS against r²SCAN": {"on_each_member's_sign": {"agree": 3, "disagree": 0}, "on_each_pair's_order": {"agree": 2, "disagree": 0, "too_close_to_tell": 1}, "mean_difference": 0.253, "mean_absolute_difference_as_percent_of_the_mean_size": 35.2, "mean_absolute_difference_in_changes_between_members_as_percent_of_their_mean_size": 36.0}, "HSE06, relaxed against r²SCAN": {"on_each_member's_sign": {"agree": 3, "disagree": 0}, "on_each_pair's_order": {"agree": 2, "disagree": 0, "too_close_to_tell": 1}, "mean_difference": 0.327, "mean_absolute_difference_as_percent_of_the_mean_size": 45.4, "mean_absolute_difference_in_changes_between_members_as_percent_of_their_mean_size": 12.0}}}, {"quantity": "the mean over sites of the energy of the lowest two hydroxyls over the lowest whole molecule's, in eV", "methods_and_checks": ["Plane-wave PAW DFT in our DFT code, in periodic amorphous cells of about 72 metal atoms that a learned potential quenched and r²SCAN relaxed. r²SCAN found the structures, and the hybrids are single points there. DD-PBE0 has 1/ε∞ of exact exchange, and HISS is a double range-separated hybrid. Each site is an O that was chosen beside its cell's widest void. \"HSE06, relaxed\" is no single point, but has each structure converged again in HSE06. At each charge DFT relaxed starting structures about the site. Where a first round of those gave a form of the wanted sort, with an even number of electrons, a learned potential proposed more. The lowest form of that sort was taken, which needn't be the lowest in the cell. Where hops were searched, it then settled, step by step, into any lower minimum that it reaches with its charge kept, either over less than 0.2 eV or, if that minimum is no hop away, by a way no higher than its lowest hop. The film wasn't annealed about it. Only the neutral molecule was searched, whole or split into two hydroxyls. For those, each H in turn was also tried on every O within 6 Å of the chosen one, so they needn't be neighbours. The first starts lay within about 3.5 Å of the chosen O, and were followed wherever they relaxed to. No dispersion correction was added, which would lower a molecule's energy in the film. Its turning and rattling are treated as harmonic vibrations, which is crude in a wide void. A formation energy counts from the free molecule at rest. A site that has no such form, as one that traps nothing, has no value. Two sites that lead to one form count once. The methods share their sites, so they can agree on a difference that is only the sites' scatter. At 30 sites of ten such defects in three compositions, r²SCAN's search was repeated with up to twice the starts and other random shakes. Of their 55 forms, 51 kept their energy within 0.05 eV. The other four differed by 0.3 to 0.5 eV (20 to 35% of r²SCAN's mean gap), two each way, so a search can miss a lower form. In cells four times as large, relaxed again in r²SCAN at the lower cutoff and with no new search, 55 formation energies moved by 0.13 eV, and 39 levels by 0.12 (root mean squares; both about 9% of that gap). Those of charged added O, of two holes and of two trapped electrons moved by up to 0.5. At the same structures, 16 r²SCAN levels differed in VASP by 0.04 eV, and 47 formation energies by 0.08 (root mean squares; 3 and 6% of that gap). No energy or level of this defect in an amorphous film was compared with a measurement, so those and their trends with composition are unchecked. In crystals, the enthalpies of making Zn(OH)₂, GaOOH and In(OH)₃ from their metals' oxides and water vapour were compared with measured ones, at 298 K and with r²SCAN's harmonic modes. HSE06's were 20% off (0.14 eV for each H₂O; a root mean square), within our bar of 0.2 eV, DD-PBE0's 19%, HISS's 18% and r²SCAN's 6%. HSE06's changes between metals were off by 97% of the measured changes (0.2 eV), which misses our bar of 50%, mostly as it binds GaOOH's water too weakly. The other hybrids' were about as far off, and r²SCAN's by 25%."], "members": [{"member": "In:Ga:Zn = 0:2:1, cooled at 10 K/ps", "note": "Over 8 of 8 sites, with a standard error of about 0.14.", "r²SCAN": -0.21, "HSE06": -0.23, "DD-PBE0": -0.25, "HISS": -0.28, "HSE06, relaxed": -0.23}, {"member": "In:Ga:Zn = 1:2:1, cooled at 10 K/ps", "note": "Over 8 of 8 sites, with a standard error of about 0.10.", "r²SCAN": -0.56, "HSE06": -0.55, "DD-PBE0": -0.55, "HISS": -0.53, "HSE06, relaxed": -0.56}, {"member": "In:Ga:Zn = 3:2:1, cooled at 10 K/ps", "note": "Over 7 of 8 sites, with a standard error of about 0.15.", "r²SCAN": -0.55, "HSE06": -0.52, "DD-PBE0": -0.52, "HISS": -0.55, "HSE06, relaxed": -0.51}], "agreement": {"margin": 0.21, "all methods": {"on_each_member's_sign": {"agree": 2, "disagree": 0, "too_close_to_tell": 1}, "on_each_pair's_order": {"agree": 2, "disagree": 0, "too_close_to_tell": 1}}, "HSE06 against r²SCAN": {"on_each_member's_sign": {"agree": 2, "disagree": 0, "too_close_to_tell": 1}, "on_each_pair's_order": {"agree": 2, "disagree": 0, "too_close_to_tell": 1}, "mean_difference": 0.00667, "mean_absolute_difference_as_percent_of_the_mean_size": 4.5, "mean_absolute_difference_in_changes_between_members_as_percent_of_their_mean_size": 14.3}, "DD-PBE0 against r²SCAN": {"on_each_member's_sign": {"agree": 2, "disagree": 0, "too_close_to_tell": 1}, "on_each_pair's_order": {"agree": 2, "disagree": 0, "too_close_to_tell": 1}, "mean_difference": 0.0, "mean_absolute_difference_as_percent_of_the_mean_size": 6.1, "mean_absolute_difference_in_changes_between_members_as_percent_of_their_mean_size": 20.0}, "HISS against r²SCAN": {"on_each_member's_sign": {"agree": 2, "disagree": 0, "too_close_to_tell": 1}, "on_each_pair's_order": {"agree": 2, "disagree": 0, "too_close_to_tell": 1}, "mean_difference": -0.0133, "mean_absolute_difference_as_percent_of_the_mean_size": 7.6, "mean_absolute_difference_in_changes_between_members_as_percent_of_their_mean_size": 28.6}, "HSE06, relaxed against r²SCAN": {"on_each_member's_sign": {"agree": 2, "disagree": 0, "too_close_to_tell": 1}, "on_each_pair's_order": {"agree": 2, "disagree": 0, "too_close_to_tell": 1}, "mean_difference": 0.00667, "mean_absolute_difference_as_percent_of_the_mean_size": 4.5, "mean_absolute_difference_in_changes_between_members_as_percent_of_their_mean_size": 17.1}}}]}